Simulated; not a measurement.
{"formula": "Sn5W8O22", "space_group": "P6_3/m", "property": "band gap", "method": {"name": "HSE06, without phonons or spin–orbit coupling, but for the values that name the coupling", "program": "dft", "known_error": "In our tests on 25 oxides of early transition metals to which it gave 2 to 4 eV, HSE06 missed the measured gap, mostly an edge of absorption, by 0.4 eV on average, and was usually too wide."}, "notes": ["The remaining notes are on the crystal's structure and ground state.", "A U works against bonds between atoms of Mo or W, and favours moments in their place. There are such bonds in this crystal, whose energy above the hull may therefore be much too high, unless the competing phases have them too."], "values": {"band_gap_eV": 2.35, "gap_type": "indirect, but nearly direct", "valence_top_at": "M", "conduction_bottom_at": "K", "least_direct_gap_eV": 2.38, "least_direct_gap_at": "M", "band_gap_with_spin_orbit_eV": 2.28}, "structure": {"cell": {"a": 7.739, "c": 18.633}, "sites": [["Sn", "4f", "1/3", "2/3", 0.0682], ["Sn", "6h", 0.1156, 0.3107, 0.25], ["W", "4f", "1/3", "2/3", 0.6701], ["W", "12i", 0.056, 0.2226, 0.56], ["O", "2a", 0, 0, 0.25], ["O", "6h", 0.4662, 0.1658, 0.25], ["O", "12i", 0.0566, 0.2338, 0.1226], ["O", "12i", 0.1221, 0.4645, 0.6245], ["O", "12i", 0.134, 0.72, 0.003]], "relaxed_in": "r²SCAN+U (U = 3 eV on W)", "starting_structure": "a calculated one from the Open Quantum Materials Database"}, "ground_state": {"method": "r²SCAN+U", "program": "dft", "energy_above_hull_meV_per_atom": 27, "band_gap_eV": 1.79, "band_gap_with_spin_orbit_eV": 1.7, "magnetic_order": "none"}, "notes_on_the_results": {"notes": ["At their nearest, the two edges' k-points lie 0.27 Å⁻¹ apart.", "The gap with spin–orbit coupling is HSE06's, less the 0.07 eV that the coupling takes from the gap in r²SCAN on this structure."]}, "run_times": {"this_property": ["HSE06 single point with band energies (70 atoms, 9 k-points, bands at 1 k-point): 40 s on 32 vCPUs (AMD EPYC).", "r²SCAN single point, 2 runs (70 atoms): 34 s (18 k-points) and 1.9 min (50 k-points) on 4 vCPUs (Intel Xeon).", "r²SCAN single point with band energies (70 atoms, 18 k-points, bands at 40 k-points): 4 s on one H100 GPU.", "r²SCAN single point with band energies (70 atoms, 18 k-points, bands at 27 k-points): 28 s on 16 vCPUs (AMD EPYC).", "r²SCAN+SOC single point with band energies (70 atoms, 18 k-points, with a search for the band edges over many further k-points): 82 s on 16 vCPUs (AMD EPYC).", "Together these used 60 vCPU-minutes and 4 s of an H100.", "Of these, the runs added for a hybrid functional (methods run: HSE06) used 21 vCPU-minutes.", "Of these, the runs added for a study of the band edges with spin–orbit coupling (methods run: r²SCAN, r²SCAN+SOC) used 39 vCPU-minutes and 4 s of an H100.", "A calculation may also rest on runs that weren't added for it."]}}